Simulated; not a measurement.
{"formula": "CmPN2", "space_group": "C2/c", "property": "relaxed structure and formation energy", "method": {"name": "r²SCAN", "program": "dft", "known_error": "On compounds of Pa to Cm in our tests, with or without rVV10, it missed over 50 measured formation enthalpies by 0.07 to 0.08 eV per atom and 147 volumes by 2.2% on average."}, "notes": ["DFT took every step of the relaxation. No distortion of lower symmetry was looked for, except any that an order of spins or orbitals brings, so the crystal may be unstable against one.", "The values with spin–orbit coupling rest on a further run, with no atom moved and the spins started along c. All the others leave it out. With Pa to Cm we haven't tested the coupling's effect on the formation energy against measurement, and it can differ much between functionals and between programs.", "The hull is built from a list of measured and predicted phases of these elements, in the same method. Most of those were relaxed by a learned potential and then loosely by DFT, which in a few left the potential's cell as it was.", "In our tests the cohesive energies of Th to Cm missed by up to 1 eV per atom.", "The density takes Cm's mass number as 247.", "Nearly all the compounds of Cm from which the hull is built are copies of like elements' compounds, so a missing competing phase is likelier than usual.", "Curium has no stable isotope, so this crystal is radioactive.", "The gap in r²SCAN is typically 20 to 30% too narrow, by our tests.", "r²SCAN can choose the wrong magnetic order, or give one to a crystal that really has none."], "structure": {"cell": {"a": 6.918, "b": 6.142, "c": 6.727, "beta": 117.04}, "sites": [["Cm", "4e", 0, 0.1504, 0.25], ["P", "4e", 0, 0.6505, 0.25], ["N", "8f", 0.1281, 0.2066, 0.6494]], "relaxed_in": "r²SCAN", "before_relaxation": {"source": "a guess, made by putting other elements into another crystal's structure, with its cell estimated from like compounds, by learned potentials and a fit to DFT's volumes", "space_group": "C2/c", "cell": {"a": 6.93, "b": 6.135, "c": 6.762, "beta": 117.64}, "sites": [["Cm", "4e", 0, 0.1494, 0.25], ["P", "4e", 0, 0.6512, 0.25], ["N", "8f", 0.1261, 0.2075, 0.647]]}}, "values": {"formation_energy_eV_per_atom": -1.056, "energy_above_hull_meV_per_atom": 41, "cohesive_energy_eV_per_atom": 5.24, "band_gap_eV": 1.13, "gap_is_direct": false, "least_direct_gap_eV": 1.68, "density_g_per_cm3": 7.98, "volume_Å3_per_atom": 15.91, "magnetic_order": "antiferromagnetic", "kind_of_order_is_decided_in_this_method": true, "net_moment_μB_per_formula_unit": 0.0, "formation_energy_with_spin_orbit_eV_per_atom": -1.043, "band_gap_with_spin_orbit_eV": 1.09, "dimensions_of_bonding": 3, "is_polar": false, "nearest_neighbours_Å": {"P–N": 1.6, "Cm–N": 2.44}, "neighbours": {"Cm": "6 N (2 at 2.44, 2 at 2.50 and 2 at 2.57 Å) and 2 P at 3.07 Å [2 more P at 3.46 Å]", "P": "2 N at 1.60 Å (113° apart) and 2 Cm at 3.07 Å", "N": "1 P at 1.60 Å and 3 Cm (1 at 2.44, 1 at 2.50 and 1 at 2.57 Å)"}, "shortest_distances_of_other_pairs_Å": {"Cm–Cm": 3.77}, "lowest_mixture_of_other_formulas": [{"formula": "Cm2PN4", "space_group": "Pnma", "share_of_atoms": 0.618, "formation_energy_eV_per_atom": -1.218, "structure_is_by_analogy": true}, {"formula": "P3N5", "space_group": "C2/c", "share_of_atoms": 0.235, "formation_energy_eV_per_atom": -0.421, "structure_is_from": "the Materials Project"}, {"formula": "CmP", "space_group": "Fm-3m", "share_of_atoms": 0.147, "formation_energy_eV_per_atom": -1.671, "structure_is_by_analogy": true}], "energy_above_that_mixture_meV_per_atom": 41}, "notes_on_the_results": {"notes": ["Through its 6 N, Cm shares edges with 4 Cm, and corners with 4 Cm (Cm–N–Cm 132°). That count leaves out P.", "The formation energy is relative to antiferromagnetic distorted double hcp Cm, black P (measured enthalpies usually start from red P or else from white P, which lies higher) and N₂ molecules.", "Another structure of this formula, one built by analogy with a form of SmPN₂, in space group Pmmn, lies 4 meV per atom below the crystal, which counts as a tie, and its volume is about 5% larger.", "The relaxed crystal is itself among the listed phases, one built by analogy with a form of NdPN₂.", "The band gap is indirect, from a point near k = (0.17, 0.58, 0.22) to a point near k = (0.26, 0, −0.49). The least direct gap lies at a point near k = (0, 0.56, 0). Here k is in the reciprocal axes of the conventional cell."]}, "run_times": {"relaxation_and_ground_state": ["r²SCAN single point, 9 runs (spin-polarised): from 22 s (8 atoms, 72 k-points) to 1.7 min (8 atoms, 288 k-points) on 4 vCPUs (Intel Xeon), summing to 6.7 min.", "r²SCAN single point, 7 runs (spin-polarised): from 7 s (16 atoms, 48 k-points, light settings) to 29 s (8 atoms, 360 k-points) on 16 vCPUs (Intel Xeon), summing to 96 s.", "r²SCAN relaxation (8 atoms, 144 k-points, spin-polarised, 7 steps): 74 s on 16 vCPUs (Intel Xeon).", "r²SCAN single point with band energies, 2 runs (8 atoms, 288 k-points, spin-polarised): 28 s (bands at 37 k-points) and 58 s (bands at 143 k-points) on 16 vCPUs (Intel Xeon).", "r²SCAN single point with band energies (8 atoms, 63 k-points, bands at 12 k-points, spin-polarised): 21 s on 4 vCPUs (Intel Xeon).", "r²SCAN+SOC single point with band energies (8 atoms, 63 k-points, bands at 12 k-points): 45 s on 16 vCPUs (Intel Xeon).", "Together these used 1.8 vCPU-hours."]}}